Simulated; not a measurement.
{"formula": "BaCuSi2P3", "space_group": "P2_1/m", "property": "band gap's change with temperature", "method": {"name": "the non-adiabatic theory of Allen, Heine and Cardona, with r²SCAN's electrons and harmonic phonons from displaced atoms in a supercell, and a learned potential's thermal expansion", "program": "VASP 6.6.1, with our DFT code for the Born charges, the electronic permittivity and the expansion's effect on the gap; UPET 0.3.1 for the learned potentials; phonopy 4.13.0 to test the phonons; and our own scripts for the force constants, the longest polar waves, Fröhlich's estimate and the expansion", "known_error": "In our tests on tetrahedral group IV, III–V and II–VI semiconductors, 12 slopes near 300 K were typically 12% off measurement, mostly too gentle, and 15 zero-point shifts 40% off (most against the values in Miglio et al., arXiv:2011.12765), mostly too large in size, but other crystals may err far more: in LiH the method missed nearly all of the gap's measured fall from 0 to 300 K."}, "notes": ["Each shift, and each change of the cell, is from the static crystal, whose atoms are at rest. A band edge's shift is positive upward in energy. The edges' wave vectors are the ground state's, and a real or warm crystal may order its valleys otherwise. Excitons, spin–orbit coupling and the phonons' anharmonicity are left out.", "The thermal expansion is by the quasi-harmonic approximation to first order, in the learned potential PET-OMAD, on a structure that the potential relaxed and DFT didn't. Its strains are put on the cell that is given, and DFT gives their effect on the gap.", "Such potentials' expansions are typically 10 to 20% off measurement, and sometimes far more, and they often err on which axis expands more.", "The phonons were calculated in one supercell, of 56 atoms and with one wave vector for its electrons, and interpolated to a mesh of 16×8×12, with a correction for longer polar waves.", "The real gap of some compounds of Cu widens with warming. If this is such a crystal, even the slope's sign may be wrong. After our tests, and with our DFT code, this method gave PbTe +0.03 meV/K in all and −0.08 at a fixed lattice, against a measured +0.3 to +0.5 (quoted in arXiv:1809.02643).", "Fröhlich's binding, αħω, is what the field of the polar phonons alone would give a carrier at its band edge, and is only for comparison. Its mass is the square of the mean of √m over directions and over the edge's bands, a polar phonon's energy from the edge.", "A band edge's k is in the reciprocal vectors of the cell that is given.", "The gap at 300 K is the ground state's gap plus the shift, so it has that gap's error."], "structure": {"cell": {"a": 4.56, "b": 10.198, "c": 6.97, "beta": 109.24}, "sites": [["Ba", "2e", 0.2207, 0.25, 0.0088], ["Cu", "2e", 0.4138, 0.25, 0.5973], ["Si", "4f", 0.231, 0.559, 0.5274], ["P", "2e", 0.9147, 0.25, 0.3685], ["P", "4f", 0.3785, 0.5539, 0.2467]], "relaxed_in": "r²SCAN", "starting_structure": "a calculated one from the Open Quantum Materials Database"}, "values": {"slope_at_300_K_meV_per_K": -0.14, "zero_point_shift_meV": -51, "shift_at_300_K_meV": -77, "change_from_0_to_300_K_meV": -26, "band_gap_at_300_K_in_r²SCAN_eV": 0.69, "by_vibrations_at_a_fixed_lattice": {"slope_at_300_K_meV_per_K": -0.29, "zero_point_shift_meV": -71, "shift_at_300_K_meV": -130}, "by_thermal_expansion": {"slope_at_300_K_meV_per_K": 0.16, "zero_point_shift_meV": 20, "shift_at_300_K_meV": 53}, "valence_edge_at_a_fixed_lattice": {"at": "the zone-boundary point k = (0.5, 0, 0)", "slope_at_300_K_meV_per_K": 0.11, "zero_point_shift_meV": 37, "shift_at_300_K_meV": 57}, "conduction_edge_at_a_fixed_lattice": {"at": "the zone-boundary point k = (0, 0, 0.5)", "slope_at_300_K_meV_per_K": -0.18, "zero_point_shift_meV": -34, "shift_at_300_K_meV": -73}, "frohlich_coupling": {"hole": 0.89, "electron": 0.79}, "frohlich_binding_meV": {"hole": 19, "electron": 17}, "frohlich_mass_m_e": {"hole": 0.66, "electron": 0.49}, "mean_electronic_permittivity": 9.5, "mean_static_permittivity": 15.4, "mean_polar_phonon_meV": 22, "mean_phonon_meV": 30, "rms_displacement_along_one_axis_pm": {"Si": {"0 K": 5.0, "300 K": 9.2}, "P": {"0 K": 5.2, "300 K": 9.8}, "Cu": {"0 K": 5.4, "300 K": 13.4}, "Ba": {"0 K": 4.4, "300 K": 12.2}}, "volume_change_in_a_learned_potential_percent": {"0 K": 0.33, "300 K": 0.87}, "axes_change_at_300_K_in_a_learned_potential_percent": {"a": 0.46, "b": 0.47, "c": -0.08}}, "ground_state": {"method": "r²SCAN", "program": "our DFT code", "energy_above_hull_meV_per_atom": 8, "band_gap_eV": 0.77, "magnetic_order": "none"}, "notes_on_the_results": {"notes": ["A second learned potential, PET-MAD, gives its own expansion, likewise of a structure that it relaxed, which moves the gap by +17 meV at 0 K and +39 meV at 300 K, with a slope of +0.101 meV/K.", "Halving that mesh moves the shifts at 0 and 300 K by 12 and 1 meV, and the slope by 0.05 meV/K.", "In VASP's runs for the vibrations, the gap between the wave vectors of the ground state's edges is 0.78 eV before any shift.", "The remaining notes are on the crystal's structure and ground state.", "At its size, the gap in r²SCAN is typically 20 to 40% too narrow, by our tests, and can be under half the real one."]}, "run_times": {"this_property": ["Our DFT code, r²SCAN single point (14 atoms, 90 k-points): 15 s on 4 vCPUs (AMD EPYC).", "Our DFT code, r²SCAN single point, 7 runs (14 atoms, 144 k-points): 7 to 11 s each on 16 vCPUs (AMD EPYC), summing to 62 s.", "Our DFT code, r²SCAN DFPT permittivity and Born charges with their ground state (14 atoms, 90 k-points, further k-points of its own for the field's response): 91 s on 16 vCPUs (AMD EPYC).", "The learned potential PET-OMAD, relaxation, and quasi-harmonic phonons in supercells (14-atom unit cell): 2.8 min on 4 vCPUs (AMD EPYC).", "Our DFT code, r²SCAN single point with band energies, 7 runs (14 atoms, bands at 50 k-points): from 9 s to 13 s (both of those: 90 k-points) on 16 vCPUs (AMD EPYC), summing to 73 s.", "The learned potential PET-MAD, relaxation, and quasi-harmonic phonons in supercells (14-atom unit cell): 3.6 min on 4 vCPUs (AMD EPYC)."]}}